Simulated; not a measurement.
{"title": "The resistivity that dilute Zn adds to Cu", "method": "Plane-wave PAW DFT in our DFT code, at 570 eV with a Fermi–Dirac smearing of 0.1 eV. In a small cell of 64 sites, r²SCAN relaxed each defect from one or more shaken starts with no symmetry, and the lowest end was searched for lower electronic and magnetic states in each functional but LAK, which is run without spin, and only where r²SCAN finds no moment. A moment that gains under 0.01 eV is dropped. That form, and up to two within 0.2 eV of it, were then relaxed with their symmetry held in a large cell of 216 sites at the crystal's own lattice, which chose between them. The resistivity is that of a lone defect in the infinite metal, to all orders in the large cell's self-consistent potential (on 4×4×4 k-points), and is averaged over its equivalent sites and orientations. One at.% is one defect for each 100 of the crystal's atoms. PBEsol, RPBE and LAK take the same structure, scaled to their own volume of the crystal. It's the cold, dilute limit, with no phonons, clusters or Kondo effect, and with no spin–orbit coupling unless that is named.", "our tests": "In our r²SCAN tests on about ten symmetric defects in six good metals, a denser mesh or a smearing of 0.04 eV changed the resistivity by at most 2%, and a cell of half the size by at most 4% (or 5% for one very weak scatterer). On 28 impurities' places, about twice as many fresh starts of the same kinds found nothing lower by more than about 0.01 eV, but other kinds of start often did. The functionals' spread is no bound on the error. Where H, B, C, N, O, F, P, S, Cl or Ar stands for a host atom, it was also searched from farther off that site. That found a lower form or pair at about one site in five, as their records say. Other guests had that search only in a few roomy hosts. About 600 of the searched sites also had a wider search in VASP, which led to a still lower form or pair at about 4% of them, so some of the rest probably have one too.", "lab check": "This method passed its lab check on elemental metals. The main method differed from the measured residual resistivities of 67 solutes and vacancies, in 12 elemental metals, by 30% on average, where our limit for passing is 35%. The 6 vacancies were off by a factor of 1.6 on average (5 too high), and the 12 solutes in cobalt by a factor of 1.6 on average (11 too low). The worst was a magnetic solute, too low by a factor of 4.9 in r²SCAN, but within a quarter in three other functionals. The main method differed from 6 less certain values, among them Ru's only two, by a factor of 2.3 on average. We found no measurement for Rh, Ir or a compound.", "host": {"formula": "Cu", "structure": "fcc", "space group": "Fm-3m (225)", "a, b and c in r²SCAN, Å": [3.576, 3.576, 3.576]}, "defects": [{"defect": "Zn on the Cu site", "the added resistivity in the dilute limit, in µΩ·cm per at.%, as a mean over directions": {"r²SCAN": 0.263, "PBEsol": 0.256, "RPBE": 0.262, "LAK": 0.279}, "the methods' range, as % of their mean": 9, "that resistivity from the small cell, in r²SCAN": {"relaxed": 0.263, "with the host's atoms left on their sites": 0.28}, "the relaxed defect, in r²SCAN": {"nearest atoms' distances from it, Å (and those of their sites in the perfect crystal)": ["12 Cu at 2.54 (2.53)"], "largest move of a host atom, Å": 0.02, "swelling of the crystal at a fixed number of sites, Å³, from the stress": 1.9, "Bader charge, e": 0.24}, "search": {"starts": 1}}], "series": ["The resistivity of Zn in place of an atom in conductors for wiring", "The resistivity of foreign atoms on the Cu site of Cu"], "structures, in r²SCAN": {"crystal": {"primitive vectors, Å": [[0.0, 1.7879, 1.7879], [1.7879, 0.0, 1.7879], [1.7879, 1.7879, 0.0]], "atoms, Å": ["Cu 0 0 0"], "supercell, in primitive vectors": [[6, 0, 0], [0, 6, 0], [0, 0, 6]]}, "Zn on the Cu site": {"place in the crystal, Å": [0.0, 0.0, 0.0], "nearest atoms, from there": ["Zn 0 0 0", "Cu 1.799 1.799 0", "Cu -1.799 -1.799 0", "Cu 1.799 0 1.799", "Cu 0 -1.799 1.799", "Cu -1.799 0 -1.799", "Cu 0 1.799 -1.799", "Cu 0 1.799 1.799", "Cu -1.799 0 1.799", "Cu -1.799 1.799 0", "Cu 0 -1.799 -1.799", "Cu 1.799 0 -1.799", "Cu 1.799 -1.799 0", "Cu 0 0 3.579", "Cu 0 3.579 0", "Cu -3.579 0 0", "Cu 3.579 0 0", "Cu 0 -3.579 0", "Cu 0 0 -3.579"]}}, "run_times": ["r²SCAN relaxation of the perfect crystal in our DFT code (1 atoms): 4 s on 8 vCPUs (AMD EPYC).", "r²SCAN relaxations from several starts, without symmetry, in our DFT code (64 atoms): 557 s on 16 vCPUs (AMD EPYC).", "r²SCAN search for lower electronic states in our DFT code (64 atoms): 486 s on 16 vCPUs (AMD EPYC).", "PBEsol stresses of the perfect crystal, for its volume, in our DFT code (1 atoms): 5 s on 8 vCPUs (AMD EPYC).", "PBEsol search for lower electronic states in our DFT code (64 atoms): 111 s on 16 vCPUs (AMD EPYC).", "RPBE stresses of the perfect crystal, for its volume, in our DFT code (1 atoms): 6 s on 8 vCPUs (AMD EPYC).", "RPBE search for lower electronic states in our DFT code (64 atoms): 150 s on 16 vCPUs (AMD EPYC).", "r²SCAN relaxation in our DFT code (216 atoms): 97 s on 16 vCPUs (AMD EPYC).", "r²SCAN residual resistivity in our DFT code, 3 runs (64 to 216 atoms): 30 to 324 s each on 16 vCPUs (AMD EPYC).", "PBEsol residual resistivity in our DFT code (216 atoms): 272 s on 16 vCPUs (AMD EPYC).", "RPBE residual resistivity in our DFT code (216 atoms): 250 s on 16 vCPUs (AMD EPYC).", "LAK stresses of the perfect crystal, for its volume, in our DFT code (1 atoms): 6 s on 8 vCPUs (AMD EPYC).", "LAK residual resistivity in our DFT code (216 atoms): 310 s on 16 vCPUs (AMD EPYC).", "r²SCAN single point on the perfect supercell in our DFT code, 2 runs (64 to 216 atoms): 12 to 35 s each on 16 vCPUs (AMD EPYC).", "PBEsol single point on the perfect supercell in our DFT code (216 atoms): 30 s on 16 vCPUs (AMD EPYC).", "RPBE single point on the perfect supercell in our DFT code (216 atoms): 32 s on 16 vCPUs (AMD EPYC).", "r²SCAN stresses of the perfect crystal, for its volume, in our DFT code (1 atoms): 7 s on 8 vCPUs (AMD EPYC)."]}